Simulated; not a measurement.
{"formula": "LaRhCuGaSn", "space_group": "P4/nmm", "property": "Mössbauer parameters", "of": {"nucleus": "119Sn"}, "method": {"name": "r²SCAN", "program": "dft", "known_error": "In our tests its isomer shifts missed 27 measured ones by 0.12 mm/s on average, and its splittings were typically a quarter off, and too large for tin(II)."}, "notes": ["The parameters are for atoms at rest. Velocities are for the γ ray of 23.87 keV. The splitting has the sign of eQVzz, for the excited level's tabulated quadrupole moment Q of −132 mb (Stone, IAEA, INDC(NDS)-0833, 2021).", "The isomer shift is against CaSnO₃ or SnO₂, from the density at the nucleus by a straight line that is fitted to the measured shifts of 27 sites. How well it ranks similar crystals hasn't been tested.", "Spin–orbit coupling is left out, which can move the gradients at and beside Sn. In our tests it moved some heavy elements' by next to nothing, and Bi's in Bi₂Se₃ by over half."], "values": {"sites": {"Sn": {"isomer_shift_mm_per_s": 1.66, "quadrupole_splitting_mm_per_s": 0.76, "Vzz_1e21_V_per_m2": -9.18, "asymmetry": 0, "Vzz_axis": "along c"}}}, "structure": {"origin_choice": 2, "cell": {"a": 4.496, "c": 9.981}, "sites": [["La", "2c", 0.25, 0.25, 0.2356], ["Rh", "2c", 0.25, 0.25, 0.6447], ["Cu", "2a", 0.75, 0.25, 0], ["Ga", "2c", 0.25, 0.25, 0.8888], ["Sn", "2b", 0.75, 0.25, 0.5]], "relaxed_in": "r²SCAN", "starting_structure": "a calculated one from the Open Quantum Materials Database"}, "ground_state": {"method": "r²SCAN", "program": "dft", "energy_above_hull_meV_per_atom": 68, "magnetic_order": "none"}, "notes_on_the_results": {"notes": ["By Löwdin's projections, Sn's valence shell holds 1.31 s and 2.70 p electrons, of which the p orbital along the axis of Vzz holds 0.99 electrons, and the two across it 0.86 each on average. These counts move charge from anions to cations, so they compare only between sites with like neighbours, and to about 0.03 electron. In our tests an imbalance of under 0.2 electron followed the gradient poorly. In a few test crystals an s electron was worth about +3.6 mm/s of shift, and a p electron −0.4."]}, "run_times": {"this_property": ["r²SCAN single point with electric field gradients, 2 runs (10 atoms): 17 s (968 k-points) and 24 s (1,960 k-points) on 16 vCPUs.", "r²SCAN single point (10 atoms, 432 k-points): 66 s on 4 vCPUs (Intel Xeon).", "Together these used 15 vCPU-minutes."]}}